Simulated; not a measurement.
{"formula": "ZrFeBC", "space_group": "P4/nmm", "property": "plasma frequency and Fermi velocity", "method": {"name": "r²SCAN", "program": "The DFT code and BoltzTraP2 26.3.1", "known_error": "In our tests on 28 metals, its plasma frequencies missed the measured ones by 13% in the median and were mostly too high, most of all in the magnets Fe and FeSn, at 1.7 and 2.6 times the measured."}, "notes": ["BoltzTraP2 interpolated the bands from 735 irreducible k-points. The sums over the Fermi surface are at 300 K, without spin–orbit coupling. The plasma frequency is Drude's, unscreened. All electrons are taken to have one mean free path λ, which isn't calculated. Correlations that make electrons heavier are left out.", "These are the figures of the magnetic order that is given, and can change much with that order.", "The remaining notes are on the crystal's structure and ground state.", "r²SCAN puts the magnetic metals Cr, Fe and Co too low in energy beside many of their compounds, so one that has been made can seem unstable, most of all where that element is among its competing phases.", "r²SCAN can give a metal moments that are too large, or that the real one lacks, and can choose the wrong order."], "values": {"plasma_frequency_eV": 2.71, "rms_fermi_velocity_1e5_m_per_s": 3.74, "resistivity_times_mean_free_path_1e-16_ohm_m2": 27.1, "lowest_plasma_frequency_eV": 2.06, "highest_plasma_frequency_eV": 2.99, "resistivity_times_mean_free_path_along_best_axis_1e-16_ohm_m2": 22.6, "resistivity_times_mean_free_path_along_worst_axis_1e-16_ohm_m2": 44.9}, "structure": {"origin_choice": 2, "cell": {"a": 3.357, "c": 7.687}, "sites": [["Zr", "2c", 0.25, 0.25, 0.3438], ["Fe", "2a", 0.75, 0.25, 0], ["B", "2c", 0.25, 0.25, 0.8309], ["C", "2c", 0.25, 0.25, 0.6323]], "relaxed_in": "r²SCAN", "starting_structure": "a calculated one from the Alexandria database"}, "ground_state": {"method": "r²SCAN", "program": "dft", "energy_above_hull_meV_per_atom": 90, "magnetic_order": "antiferromagnetic"}, "notes_on_the_results": {"notes": ["The plasma frequency is 2.99 eV in the ab plane and 2.06 along c, with a root mean square of 2.71. On their own k-mesh, these sums have 0.22 states per eV and atom at the Fermi level.", "The resistivity times λ is 22.6 × 10⁻¹⁶ Ω m² in the ab plane and 44.9 along c, with a harmonic mean of 27.1."]}, "run_times": {"this_property": ["r²SCAN single point with band energies, 8 runs (16 atoms, 484 k-points, spin-polarised): from 7 s (bands at 56 k-points) to 83 s (bands at 320 k-points) on 16 vCPUs, summing to 4.3 min.", "BoltzTraP2, band interpolation and Boltzmann transport, 4 runs (16 atoms, 12 bands): from 3 s (56 irreducible k-points) to 7 s (735 irreducible k-points) on 4 vCPUs (AMD EPYC), summing to 17 s.", "Together these used 70 vCPU-minutes."]}}